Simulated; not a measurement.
{"formula": "C7H6Br2N4Zn", "space_group": "P2_1/c", "property": "electric field gradients and quadrupole couplings", "method": {"name": "r²SCAN+rVV10", "program": "dft", "known_error": "In our tests on 74 crystals, 83 quadrupole couplings of various elements lay typically 10% from the measured ones, and within 25% four times in five, though small ones can be far off."}, "notes": ["The gradients are for atoms at rest. Vzz is the tensor's principal value of largest size. A coupling is the size of eQVzz/h, for the isotope's tabulated quadrupole moment Q (Stone, IAEA, INDC(NDS)-0833, 2021). A site's number counts its element's sites in the structure's order.", "Our tests had no ²H, and no ¹⁴N in a molecule. Where water or a CH₃, NH₃ or NH₄ group turns, a measured coupling is an average, and can be far smaller.", "The remaining notes are on the crystal's structure and ground state.", "The gap in r²SCAN+rVV10 is typically 20 to 30% too narrow, by our tests."], "caution": "Some of these results are doubtful; see the notes after them.", "values": {"sites": {"Zn": {"Vzz_1e21_V_per_m2": 2.42, "asymmetry": 0.9, "isotope": "67Zn", "quadrupole_coupling_size_MHz": 7.12, "highest_NQR_line_MHz": 1.91}, "C1": {"Vzz_1e21_V_per_m2": -2.44, "asymmetry": 0.15}, "C2": {"Vzz_1e21_V_per_m2": 3.01, "asymmetry": 0.78}, "C3": {"Vzz_1e21_V_per_m2": 3.16, "asymmetry": 0.13}, "C4": {"Vzz_1e21_V_per_m2": 3.89, "asymmetry": 0.16}, "C5": {"Vzz_1e21_V_per_m2": -2.87, "asymmetry": 0.58}, "C6": {"Vzz_1e21_V_per_m2": -2.97, "asymmetry": 0.07}, "C7": {"Vzz_1e21_V_per_m2": 3.24, "asymmetry": 0.91}, "N1": {"Vzz_1e21_V_per_m2": 5.98, "asymmetry": 0.87, "isotope": "14N", "quadrupole_coupling_size_MHz": 2.96, "highest_NQR_line_MHz": 2.86}, "N2": {"Vzz_1e21_V_per_m2": -6.11, "asymmetry": 0.06, "isotope": "14N", "quadrupole_coupling_size_MHz": 3.02, "highest_NQR_line_MHz": 2.31}, "N3": {"Vzz_1e21_V_per_m2": -5.32, "asymmetry": 0.17, "isotope": "14N", "quadrupole_coupling_size_MHz": 2.63, "highest_NQR_line_MHz": 2.08}, "N4": {"Vzz_1e21_V_per_m2": -9.41, "asymmetry": 0.53, "isotope": "14N", "quadrupole_coupling_size_MHz": 4.65, "highest_NQR_line_MHz": 4.11}, "H1": {"Vzz_1e21_V_per_m2": 2.67, "asymmetry": 0.09, "isotope": "2H", "quadrupole_coupling_size_MHz": 0.185, "highest_NQR_line_MHz": 0.143}, "H2": {"Vzz_1e21_V_per_m2": 2.78, "asymmetry": 0.08, "isotope": "2H", "quadrupole_coupling_size_MHz": 0.192, "highest_NQR_line_MHz": 0.148}, "H3": {"Vzz_1e21_V_per_m2": 2.8, "asymmetry": 0.05, "isotope": "2H", "quadrupole_coupling_size_MHz": 0.194, "highest_NQR_line_MHz": 0.148}, "H4": {"Vzz_1e21_V_per_m2": 2.78, "asymmetry": 0.05, "isotope": "2H", "quadrupole_coupling_size_MHz": 0.192, "highest_NQR_line_MHz": 0.146}, "H5": {"Vzz_1e21_V_per_m2": 2.74, "asymmetry": 0.09, "isotope": "2H", "quadrupole_coupling_size_MHz": 0.189, "highest_NQR_line_MHz": 0.146}, "H6": {"Vzz_1e21_V_per_m2": 2.77, "asymmetry": 0.07, "isotope": "2H", "quadrupole_coupling_size_MHz": 0.191, "highest_NQR_line_MHz": 0.147}, "Br1": {"Vzz_1e21_V_per_m2": 25.8, "asymmetry": 0.2, "Vzz_axis": "towards a neighbouring Zn", "isotope": "79Br", "quadrupole_coupling_size_MHz": 192, "highest_NQR_line_MHz": 96.9}, "Br2": {"Vzz_1e21_V_per_m2": 22.3, "asymmetry": 0.08, "Vzz_axis": "towards a neighbouring Zn", "isotope": "79Br", "quadrupole_coupling_size_MHz": 166, "highest_NQR_line_MHz": 83.2}}}, "structure": {"cell": {"a": 6.686, "b": 18.111, "c": 8.531, "beta": 101.78}, "sites": [["Zn", "4e", 0.1073, 0.1383, 0.3295], ["C", "4e", 0.2772, 0.1141, 0.0314], ["C", "4e", 0.3025, 0.1333, 0.6739], ["C", "4e", 0.325, 0.582, 0.863], ["C", "4e", 0.3519, 0.5984, 0.7098], ["C", "4e", 0.4586, 0.1244, 0.807], ["C", "4e", 0.4821, 0.6963, 0.4367], ["C", "4e", 0.4872, 0.5915, 0.9908], ["N", "4e", 0.2863, 0.1471, 0.1693], ["N", "4e", 0.3297, 0.1164, 0.5273], ["N", "4e", 0.4218, 0.1433, 0.9601], ["N", "4e", 0.4377, 0.1994, 0.1903], ["H", "4e", 0.1561, 0.1565, 0.6849], ["H", "4e", 0.175, 0.0701, 0.9812], ["H", "4e", 0.1808, 0.5611, 0.8836], ["H", "4e", 0.2309, 0.591, 0.605], ["H", "4e", 0.3576, 0.7295, 0.4609], ["H", "4e", 0.4703, 0.5794, 0.1117], ["Br", "4e", 0.0465, 0.7489, 0.1158], ["Br", "4e", 0.1277, 0.5413, 0.2637]], "relaxed_in": "r²SCAN+rVV10", "starting_structure": "a measured one from the Crystallography Open Database"}, "ground_state": {"method": "r²SCAN+rVV10", "program": "dft", "energy_above_hull_meV_per_atom": 234, "magnetic_order": "none"}, "notes_on_the_results": {"notes": ["By Löwdin's projections, Br1's p orbital along the axis of Vzz holds 1.77 electrons, and the two across it 1.96 each on average; Br2's p orbital along the axis of Vzz holds 1.79 electrons, and the two across it 1.95 each on average. These counts move charge from anions to cations, so they compare only between sites with like neighbours, and to about 0.03 electron. In our tests an imbalance of under 0.2 electron followed the gradient poorly.", "Where the asymmetry is near 1, Vzz's sign and axis say little.", "The remaining notes are on the crystal's structure and ground state.", "Its volume ends 6% smaller than in the measured structure from which it began. The calculation leaves out thermal and zero-point expansion."]}, "run_times": {"this_property": ["r²SCAN+rVV10 single point with electric field gradients (80 atoms, 48 k-points): 40 s on 16 vCPUs (AMD EPYC).", "r²SCAN+rVV10 single point (80 atoms, 48 k-points): 73 s on 16 vCPUs (AMD EPYC).", "Together these used 30 vCPU-minutes."]}}